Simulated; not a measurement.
{"formula": "Cs2Ga3", "space_group": "I4/mmm", "property": "spin–orbit splittings at the band edges", "method": {"name": "r²SCAN with spin–orbit coupling", "program": "dft", "known_error": "In our tests on 11 semiconductors with no atom heavier than tellurium, r²SCAN's split-off energies were typically 5% under the measured ones (in Carrier and Wei, arXiv:cond-mat/0403409), while its gaps are usually too narrow, and its spin splittings have had only one test against measurement (Sakano et al., arXiv:1205.3005)."}, "notes": ["The bands, and so the gap, were made self-consistent with spin–orbit coupling, with no atom moved.", "The crystal has an inversion, which with time reversal keeps every level twofold, so no band's spins are split.", "Coordinates of k are in the reciprocal axes of the conventional cell."], "caution": "The crystal's structure or ground state is in some doubt; see the notes after the results.", "values": {"r²SCAN_gap_without_the_coupling_eV": 0.06, "r²SCAN_gap_with_the_coupling_eV": 0.06, "valence_top_at": "zone-boundary point k = (0.5, 0.5, 0)", "conduction_bottom_at": "Γ", "valence_spin_splitting_meV": 0, "valence_spin_splitting_coefficient_α_eV_Å": 0, "conduction_spin_splitting_meV": 0, "conduction_spin_splitting_coefficient_α_eV_Å": 0}, "structure": {"cell": {"a": 6.216, "c": 16.609}, "sites": [["Cs", "4d", 0, 0.5, 0.25], ["Cs", "4e", 0, 0, 0.389], ["Ga", "4e", 0, 0, 0.1226], ["Ga", "8i", 0.2926, 0, 0]], "relaxed_in": "r²SCAN", "starting_structure": "a calculated one, made by putting other elements into a structure from the Materials Project or the Crystallography Open Database and relaxing it with the learned potential PET-OMat"}, "ground_state": {"method": "r²SCAN", "program": "dft", "energy_above_hull_meV_per_atom": 1, "magnetic_order": "none"}, "notes_on_the_results": {"notes": ["Without the coupling, neither edge is a threefold level that lies clear of the other bands, so no split-off energy is given.", "The remaining notes are on the crystal's structure and ground state.", "In r²SCAN, a gap as narrow as this crystal's is often half the real one, or less."]}, "run_times": {"this_property": ["r²SCAN+SOC single point with band energies (10 atoms, 100 k-points, with a search for the band edges over many further k-points): 19 s on 16 vCPUs (Intel Xeon)."]}}